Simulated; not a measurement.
{"material": "amorphous SiO₂/largely crystalline HfO₂ with an oxide layer of 50% Ac and 50% P", "family": "dipole layers between amorphous silica and largely crystalline hafnia", "design": {"dopant": "P", "codopant": "Ac", "share": 50}, "added_cations_1e14_per_cm2": {"Ac": 3.63, "P": 3.63}, "method": "Learned potentials made this structure. NEP89 quenched the two films, and PET-MAD relaxed them, and then, with every mass set to 25 u, melted the middle of the stack at 5000 K, held it at 3200 K for 4.5 ps, cooled it to 1400 K in 9 ps and then to 100 K, and relaxed it. r²SCAN at 500 eV (PAW, Γ point, dipole correction) then relaxed it for up to 12 steps, towards 0.12 eV/Å. Atoms tagged 0 stayed where the potentials put them, and those tagged 2 moved as one body. The undoped stacks' and crystalline oxides' values were calculated beforehand in the DFT code, with the same PAW files. A threshold shift is the vacuum step of a blank, which is the same stack with a layer of HfO₂, less this stack's. In trials with P alone, no chain of bonds joined the silica to the hafnia in 3 of 16 cells. The shift of such a cell is that of two separate faces with the oxide between them, and not of a bonded gate stack.", "check_against_measurements": "This method missed its check: for six elements, differences between mean shifts were 0.32 V off, where 0.25 was allowed and predicting no change gives 0.44. That supports a large change's direction, and not its size. The other quantities are unchecked. No measured shift was compared for Ac. No measured shift was compared for P.", "limits": "There is no silicon channel, gate metal or fixed charge, and the layer was put at the interface by hand. The potentials have no explicit long-range electrostatics. PET-MAD's energies favour large dipoles more than r²SCAN's do, so it probably exaggerates differences between layers. The slab's free faces can set its gap. The melt's height is fixed by an assumed volume for each oxide, which the added thickness mostly repeats.", "note": "This is one small glass. Its step scatters from glass to glass by 0.6 to 1.2 V, depending on the layer, so only the mean of many is a prediction. A state's shares are as the DFT code divides it among the atoms, and another division would give other shares.", "zero_of_the_shifts": "The blank only adds HfO₂ to HfO₂, which should shift nothing, yet its vacuum step lies 0.26 ± 0.05 V from that of the stack with no layer, for an unknown cause. So the zero of these shifts is unsure by about that much, and those from the blank were mostly more negative than the measured ones.", "threshold_shift_of_all_cells_V": {"mean": -0.328, "standard_error": 0.091, "cells": 127, "mean_from_the_stack_with_no_layer": -0.067}, "r2SCAN": {"vacuum_step_hafnia_less_silica_eV": -2.003, "slab_gap_eV": 3.521, "highest_filled_state_shares": {"O": 0.95, "Si": 0.02, "Hf": 0.01, "P": 0.0, "Ac": 0.02}, "lowest_empty_state_shares": {"O": 0.39, "Si": 0.0, "Hf": 0.61, "P": 0.0, "Ac": 0.0}, "threshold_shift_V": 0.173, "largest_force_left_eV_per_angstrom": 0.149, "dopants": {"Ac": {"effective_coordination_number": 4.5, "oxygen_bond_angstrom": 2.449, "share_of_its_oxygens_on_Si": 0.43, "share_of_its_oxygens_on_Hf": 0.14}, "P": {"effective_coordination_number": 3.87, "oxygen_bond_angstrom": 1.537, "share_of_its_oxygens_on_Si": 0.07, "share_of_its_oxygens_on_Hf": 0.43}}, "Si_O_Si_bridges": 45, "oxygens_on_one_Si": 6, "O_O_bonds": 0}, "structure_from_the_learned_potentials": {"cell_angstrom": [10.5, 10.5, 30.0], "elements": "O O Si O O Si O O O O Si Si O Si O O Si Si Si O Si O O O Si Si O O O O Si Si O O O O Si O O O O O Si O Si Si O Si O O O O Si O O O O O O O O Si O Si Si Si O O Si O O O O O Hf O O O O O O Hf Hf Hf Hf O Hf Hf O O O O O O O Hf O Hf O O O O O O Hf O Hf Hf O O Hf O Hf O O O O O Hf Hf Hf O O Hf O O O Hf O O O Hf Hf O O Hf O O O O Hf Hf O O O O P O Ac Ac O O O Ac O O O O P P Ac O O O O O P O", "tags": "100111001101111001110010100101000110100000010100001100010110011111110101211221212111122111112222212112211222112221221111111122221112212212112222111111111111111111111111", "positions_angstrom": [[10.264, 6.106, 10.709], [4.109, 6.675, 7.343], [1.584, 4.051, 7.866], [8.495, 8.031, 11.977], [7.652, 6.215, 10.459], [1.169, 5.215, 10.835], [2.352, 7.379, 5.59], [8.678, 5.124, 7.484], [2.635, 1.76, 9.901], [8.672, 3.652, 9.564], [1.629, 8.667, 6.311], [8.875, 6.446, 11.475], [1.414, 0.397, 11.764], [1.568, 9.256, 9.332], [7.516, 1.652, 10.606], [1.655, 8.47, 7.937], [7.398, 9.168, 8.399], [0.405, 9.594, 11.95], [8.07, 9.525, 11.449], [3.999, 4.57, 12.555], [3.836, 0.393, 6.168], [2.869, 3.189, 7.398], [3.654, 7.14, 13.293], [0.127, 3.354, 7.702], [3.746, 6.135, 12.034], [7.943, 5.652, 6.12], [7.91, 9.407, 5.299], [9.428, 10.298, 11.878], [6.96, 10.434, 7.479], [0.807, 8.645, 10.651], [5.672, 6.67, 7.763], [6.789, 10.482, 5.858], [5.194, 10.15, 5.618], [3.105, 9.663, 9.766], [6.73, 10.233, 12.08], [5.534, 3.272, 6.525], [1.148, 1.237, 10.334], [0.074, 8.82, 5.823], [6.182, 8.06, 8.459], [6.534, 6.389, 6.432], [7.602, 4.289, 5.247], [2.514, 9.981, 5.916], [3.943, 3.288, 6.169], [5.057, 0.813, 10.292], [9.007, 8.393, 6.025], [6.202, 1.153, 11.39], [3.984, 0.674, 7.774], [2.973, 6.073, 6.337], [8.116, 2.613, 7.15], [3.692, 1.853, 5.414], [1.035, 4.218, 12.068], [1.58, 4.462, 9.452], [9.042, 3.619, 7.998], [3.614, 4.779, 5.515], [7.008, 1.477, 5.214], [5.026, 6.499, 11.054], [8.846, 6.849, 5.472], [2.414, 6.243, 11.133], [8.722, 3.13, 12.319], [8.65, 8.45, 7.624], [5.913, 5.393, 8.731], [3.732, 0.636, 9.379], [0.782, 0.173, 9.137], [8.812, 2.636, 10.828], [5.435, 3.809, 12.64], [6.181, 5.583, 10.347], [8.892, 5.828, 12.955], [6.214, 4.246, 11.281], [7.038, 2.917, 5.984], [7.87, 9.517, 9.866], [1.665, 5.462, 7.088], [5.54, 2.17, 12.529], [0.51, 5.965, 24.78], [6.474, 1.714, 18.068], [2.728, 4.4, 20.647], [8.15, 7.706, 22.771], [5.43, 0.711, 22.966], [9.194, 4.239, 19.019], [8.194, 2.454, 24.725], [4.113, 9.439, 21.144], [0.505, 2.465, 24.785], [3.384, 9.97, 17.282], [3.09, 7.748, 20.595], [0.061, 5.806, 19.353], [5.24, 5.872, 18.894], [0.503, 9.468, 24.786], [6.902, 4.206, 24.352], [8.101, 7.857, 20.624], [9.209, 0.586, 19.053], [6.376, 4.216, 19.406], [1.675, 9.527, 18.116], [9.685, 7.794, 19.284], [8.15, 4.204, 22.767], [8.194, 9.451, 24.731], [5.429, 4.211, 22.962], [1.652, 7.716, 24.357], [0.18, 0.713, 22.969], [2.822, 0.506, 20.665], [2.9, 7.722, 22.77], [5.479, 9.684, 17.06], [9.238, 2.484, 20.994], [8.15, 0.703, 22.773], [5.429, 7.714, 22.964], [9.066, 5.876, 21.086], [5.15, 2.507, 19.444], [0.178, 7.716, 22.97], [4.314, 2.462, 23.252], [6.901, 7.706, 24.355], [3.933, 0.824, 18.987], [5.505, 5.261, 16.581], [1.65, 0.716, 24.36], [8.199, 5.95, 24.726], [9.565, 2.46, 23.254], [6.627, 2.17, 20.778], [5.753, 2.459, 24.78], [2.946, 9.467, 24.73], [3.771, 2.479, 21.058], [1.056, 1.102, 19.94], [7.986, 4.074, 20.629], [0.182, 9.651, 19.441], [10.283, 2.418, 18.918], [9.407, 9.551, 21.185], [0.983, 1.767, 14.835], [7.952, 0.605, 20.685], [2.901, 4.214, 22.766], [2.951, 5.966, 24.721], [2.948, 2.469, 24.728], [9.567, 5.96, 23.253], [1.061, 3.865, 19.76], [0.932, 6.124, 17.697], [6.764, 6.79, 19.632], [9.563, 9.463, 23.257], [6.899, 0.706, 24.357], [6.953, 9.477, 20.408], [5.757, 5.96, 24.776], [4.318, 5.963, 23.248], [1.65, 6.219, 20.588], [0.179, 4.211, 22.968], [4.227, 5.949, 20.998], [1.648, 9.205, 20.739], [1.655, 4.213, 24.355], [4.313, 9.463, 23.255], [5.752, 9.459, 24.783], [2.9, 0.72, 22.773], [0.993, 2.219, 17.329], [8.767, 2.357, 17.111], [6.506, 4.617, 15.595], [3.865, 7.367, 18.74], [2.481, 6.097, 16.007], [3.232, 9.425, 13.647], [7.844, 5.284, 15.548], [0.517, 6.001, 14.847], [7.251, 0.68, 15.958], [10.268, 3.802, 13.892], [7.302, 8.758, 15.511], [10.339, 2.102, 10.531], [2.961, 1.111, 16.212], [5.344, 10.13, 14.619], [1.829, 2.197, 16.022], [6.288, 9.842, 15.771], [9.286, 7.456, 14.608], [6.622, 3.068, 16.0], [5.944, 4.401, 14.132], [3.013, 8.66, 15.801], [3.902, 4.173, 19.004], [0.692, 8.86, 13.343], [7.356, 1.954, 16.865], [2.411, 3.593, 15.796]]}, "structure_after_r2SCAN": {"cell_angstrom": [10.5, 10.5, 30.0], "elements": "O O Si O O Si O O O O Si Si O Si O O Si Si Si O Si O O O Si Si O O O O Si Si O O O O Si O O O O O Si O Si Si O Si O O O O Si O O O O O O O O Si O Si Si Si O O Si O O O O O Hf O O O O O O Hf Hf Hf Hf O Hf Hf O O O O O O O Hf O Hf O O O O O O Hf O Hf Hf O O Hf O Hf O O O O O Hf Hf Hf O O Hf O O O Hf O O O Hf Hf O O Hf O O O O Hf Hf O O O O P O Ac Ac O O O Ac O O O O P P Ac O O O O O P O", "tags": "100111001101111001110010100101000110100000010100001100010110011111110101211221212111122111112222212112211222112221221111111122221112212212112222111111111111111111111111", "positions_angstrom": [[10.417, 6.076, 10.608], [4.109, 6.675, 7.343], [1.584, 4.051, 7.866], [8.698, 7.96, 11.905], [7.781, 6.175, 10.404], [1.278, 5.151, 10.814], [2.352, 7.379, 5.59], [8.678, 5.124, 7.484], [2.811, 1.74, 9.964], [8.727, 3.629, 9.569], [1.629, 8.667, 6.311], [9.034, 6.378, 11.402], [1.528, 0.385, 11.738], [1.652, 9.267, 9.318], [7.69, 1.53, 10.508], [1.655, 8.47, 7.937], [7.398, 9.168, 8.399], [0.516, 9.598, 11.923], [8.222, 9.434, 11.406], [4.168, 4.308, 12.406], [3.836, 0.393, 6.168], [2.869, 3.189, 7.398], [3.778, 6.762, 13.307], [0.127, 3.354, 7.702], [3.887, 5.884, 11.972], [7.943, 5.652, 6.12], [7.91, 9.407, 5.299], [9.532, 10.27, 11.864], [6.96, 10.434, 7.479], [0.884, 8.65, 10.616], [5.672, 6.67, 7.763], [6.789, 10.482, 5.858], [5.194, 10.15, 5.618], [3.207, 9.612, 9.757], [6.863, 10.108, 12.012], [5.534, 3.272, 6.525], [1.291, 1.263, 10.339], [0.074, 8.82, 5.823], [6.182, 8.06, 8.459], [6.534, 6.389, 6.432], [7.602, 4.289, 5.247], [2.514, 9.981, 5.916], [3.943, 3.288, 6.169], [5.234, 0.679, 10.183], [9.007, 8.393, 6.025], [6.383, 1.012, 11.281], [3.984, 0.674, 7.774], [2.973, 6.073, 6.337], [8.116, 2.613, 7.15], [3.692, 1.853, 5.414], [1.154, 4.161, 12.038], [1.664, 4.378, 9.442], [9.042, 3.619, 7.998], [3.614, 4.779, 5.515], [7.008, 1.477, 5.214], [5.187, 6.386, 11.094], [8.846, 6.849, 5.472], [2.577, 6.131, 11.065], [8.765, 3.013, 12.307], [8.65, 8.45, 7.624], [5.913, 5.393, 8.731], [3.837, 0.589, 9.378], [0.945, 0.219, 9.114], [8.921, 2.581, 10.805], [5.637, 3.625, 12.482], [6.324, 5.516, 10.31], [9.095, 5.731, 12.856], [6.393, 4.121, 11.141], [7.038, 2.917, 5.984], [7.984, 9.459, 9.832], [1.665, 5.462, 7.088], [5.724, 2.007, 12.41], [0.922, 5.169, 24.495], [6.626, 1.393, 17.49], [3.168, 3.643, 20.364], [8.562, 6.91, 22.486], [5.842, -0.085, 22.681], [9.599, 3.463, 18.759], [8.607, 1.658, 24.441], [4.534, 8.668, 20.867], [0.917, 1.669, 24.5], [3.611, 9.627, 16.858], [3.563, 6.936, 20.294], [0.516, 5.026, 19.072], [5.718, 5.101, 18.527], [0.915, 8.672, 24.501], [7.315, 3.409, 24.068], [8.545, 7.049, 20.297], [9.614, -0.172, 18.73], [6.696, 3.533, 19.422], [1.902, 8.994, 17.635], [10.124, 7.017, 18.969], [8.563, 3.407, 22.483], [8.607, 8.655, 24.446], [5.842, 3.414, 22.678], [2.064, 6.92, 24.072], [0.592, -0.083, 22.684], [3.233, -0.275, 20.387], [3.312, 6.926, 22.485], [5.711, 9.286, 16.811], [9.666, 1.68, 20.752], [8.562, -0.094, 22.488], [5.842, 6.918, 22.68], [9.47, 5.098, 20.824], [5.534, 1.777, 19.149], [0.59, 6.919, 22.685], [4.727, 1.665, 22.967], [7.313, 6.91, 24.071], [4.239, 0.152, 18.687], [6.016, 4.559, 16.47], [2.062, -0.081, 24.075], [8.612, 5.154, 24.441], [9.978, 1.664, 22.97], [7.088, 1.303, 20.336], [6.166, 1.663, 24.495], [3.358, 8.671, 24.446], [4.212, 1.7, 20.804], [1.447, 0.317, 19.714], [8.429, 3.29, 20.369], [0.595, 8.889, 19.087], [10.714, 1.666, 18.678], [9.866, 8.75, 20.893], [0.978, 1.407, 14.635], [8.411, -0.215, 20.394], [3.313, 3.418, 22.482], [3.363, 5.17, 24.436], [3.36, 1.673, 24.444], [9.98, 5.164, 22.969], [1.46, 3.083, 19.582], [1.431, 5.292, 17.486], [7.267, 6.071, 19.163], [9.976, 8.666, 22.972], [7.311, -0.09, 24.072], [7.393, 8.667, 20.167], [6.169, 5.163, 24.492], [4.73, 5.166, 22.964], [2.094, 5.448, 20.314], [0.592, 3.414, 22.684], [4.645, 5.175, 20.792], [2.131, 8.395, 20.27], [2.067, 3.417, 24.07], [4.725, 8.667, 22.971], [6.165, 8.663, 24.499], [3.313, -0.076, 22.489], [1.42, 1.652, 17.11], [9.09, 1.73, 16.82], [6.95, 4.112, 15.317], [4.29, 6.504, 18.467], [2.91, 5.706, 15.671], [3.44, 9.121, 13.344], [8.272, 4.788, 15.327], [0.809, 5.832, 14.749], [7.592, 0.095, 15.621], [10.387, 3.656, 13.9], [7.35, 8.2, 15.189], [10.465, 2.108, 10.499], [3.158, 0.659, 15.652], [5.523, 9.807, 14.399], [2.014, 1.764, 15.666], [6.47, 9.374, 15.489], [9.633, 7.358, 14.493], [7.16, 2.523, 15.372], [6.181, 4.206, 13.961], [3.349, 8.251, 15.508], [4.314, 3.414, 18.722], [0.868, 8.814, 13.267], [7.694, 1.435, 16.415], [2.582, 3.155, 15.443]]}, "run_times": ["melt and quench of 2 cells with the learned potential PET-MAD, 64 runs (168 atoms): 2,144 to 7,727 s each on 4 vCPUs (AMD EPYC, Intel Xeon).", "r²SCAN relaxation, 127 runs (168 atoms): 392 to 2,006 s each on 16 vCPUs (AMD EPYC, Intel Xeon).", "HSE06 single point, 4 runs (168 atoms): 931 to 1,715 s each on 16 vCPUs (AMD EPYC, Intel Xeon)."]}